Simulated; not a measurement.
{"formula": "NiNF", "space_group": "P-3m1", "property": "electric field gradients and quadrupole couplings", "method": {"name": "r²SCAN+rVV10", "program": "our DFT code", "known_error": "In our tests on 74 crystals, none a known magnet or with a U, 83 quadrupole couplings lay typically 10% from the measured ones, but small ones can be far off, and in four salts with nearly degenerate d orbitals Fe's Mössbauer splittings were mostly 1.6 to 3 times too large."}, "notes": ["The gradients are for atoms at rest. Vzz is the tensor's principal value of largest size. A coupling is the size of eQVzz/h, for the isotope's tabulated quadrupole moment Q (Stone, IAEA, INDC(NDS)-0833, 2021).", "The gradient at Ni is less sure than the known error says. In our repeats of gradients over 0.3 × 10²¹ V/m² that passed our other checks, our DFT code's and VASP's sizes differed by over a quarter at 17 of 48 sites of Ni and 12 of 44 of Ir, against 4% of all others.", "The gradients are those of the magnetic state, whose order, uneven filling of the orbitals or slight distortion can give a site a gradient or an asymmetry that the structure's symmetry forbids. Where it makes a site's atoms differ, the largest is given. An NQR line leaves out the hyperfine field of that order, which would split it.", "The remaining notes are on the crystal's structure and ground state.", "Without a U, the gap in r²SCAN+rVV10 of a compound with moments on an open d shell can be several times too narrow.", "r²SCAN+rVV10 can choose the wrong magnetic order, or give one to a crystal that really has none."], "caution": "The crystal's structure or ground state is in some doubt; see the notes after the results.", "values": {"sites": {"Ni": {"Vzz_1e21_V_per_m2": 1.1, "asymmetry": 0.0, "isotope": "61Ni", "quadrupole_coupling_size_MHz": 4.3, "highest_NQR_line_MHz": 2.15}, "N": {"Vzz_1e21_V_per_m2": 0.65, "asymmetry": 0.0, "Vzz_axis": "along c (towards a neighbouring N)", "isotope": "14N", "quadrupole_coupling_size_MHz": 0.321, "highest_NQR_line_MHz": 0.241}, "F": {"Vzz_1e21_V_per_m2": -2.67, "asymmetry": 0.0}}}, "structure": {"cell": {"a": 2.982, "c": 7.611}, "sites": [["Ni", "2d", "1/3", "2/3", 0.2142], ["N", "2c", 0, 0, 0.082], ["F", "2d", "1/3", "2/3", 0.6471]], "relaxed_in": "r²SCAN+rVV10", "starting_structure": "a calculated one from the Alexandria database"}, "ground_state": {"method": "r²SCAN+rVV10", "program": "our DFT code", "energy_above_hull_meV_per_atom": 152, "magnetic_order": "ferromagnetic", "kind_of_order_is_decided_in_this_method": false}, "notes_on_the_results": {"notes": ["By Löwdin's projections, N's p orbital along the axis of Vzz holds 1.22 electrons, and the two across it 1.35 each on average. These counts move charge from anions to cations, so they compare only between sites with like neighbours, and to about 0.03 electron. In our tests an imbalance of under 0.2 electron followed the gradient poorly.", "The remaining notes are on the crystal's structure and ground state.", "The magnetic order is undecided, since the lowest states are too close to rank with confidence.", "The gap depends on the order: in r²SCAN+rVV10 and on the same k-points, another state, with opposed spins and no net moment, has a gap that is 0.08 eV wider."]}, "run_times": {"this_property": ["Our DFT code, r²SCAN+rVV10 single point with electric field gradients (6 atoms, 1,944 k-points, spin-polarised): 16 s on 16 vCPUs (AMD EPYC).", "Our DFT code, r²SCAN+rVV10 single point (6 atoms, 1,944 k-points, spin-polarised): 20 s on 16 vCPUs (AMD EPYC).", "Together these used 9.6 vCPU-minutes."]}}